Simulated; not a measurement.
{"step": "Ni(CH2CHCH2)(Cp)* + H* → Ni(CH2CHCH2)* + CpH*", "covered_by": "H*, 8 in the cell, or 7.6 a nm²", "abbreviations": {"CpH": "cyclopentadiene, C5H6", "Cp": "cyclopentadienyl, C5H5"}, "face": "δ-Ni₂Si(100)", "about": "Part of a network of reactions for the thermal atomic layer deposition of Ni2Si on itself. The slab was cut from the crystal at rev-vdW-DF2's lattice (a = 5.016, b = 3.715, c = 7.040 Å), and is 6.9 Å thick, with its lowest 44% of atoms held and Ni outermost. In rev-vdW-DF2 it had the lowest surface energy, by only 1 to 3%, of 57 endings of 9 low-index faces that aren't polar, each in its smallest cell, at chemical potentials midway between those of the film's equilibria with its two neighbouring solids. In rev-vdW-DF2's tests of this slab with Cl, CO and an adatom, a finer k-mesh than the energies' moved an energy of adsorption by up to 0.007 eV (0.5%), a wider cell (where the site was the same) by 0.009 eV (0.7%), and more held layers by 0.07 eV (5.0%), where the percentages are of those energies' mean size. The film is taken to be this form of the crystal, though it may grow in another, or be amorphous.", "method": "Plane-wave PAW DFT in our DFT code. rev-vdW-DF2 made the structures and vibrations, from starts that learned potentials proposed, and r²SCAN+rVV10, optB88-vdW and RPBE are single points on those structures. optB88-vdW is close kin to rev-vdW-DF2, so their agreement shows little. RPBE has no dispersion, so it binds large fragments too weakly, to the slab and to each other. A star marks what is adsorbed. Energies are electronic, with no zero-point energy unless they say so. PET-MAD ran with D3 dispersion. The slab is Ni48Si24, with its lowest 32 atoms held, in a cell of 1.05 nm² by 22.5 Å, with a dipole correction. Its k-mesh is 2×2 shifted for structures and 3×3 for energies, which are extrapolated from a Gaussian smearing of 0.2 eV. Each energy had a search for lower electronic states. rev-vdW-DF2's also tested for a magnet, and the other methods have spin only where it found one. In a bond or a structure the slab's atoms are marked (s) and the layer's (l), and z is from the slab's highest atom under the layer alone. Atoms count as bonded within 1.22 times the sum of their covalent radii plus 0.1 Å, and hollows of different stacking aren't told apart. Wavenumbers are with the slab held still, so by the reduced mass the stretch of a bond to one of its atoms is too low, by up to about half where that atom is much the lighter. The layer is held still too, so the stretch of a heavy atom's bond to one of its light atoms can be several times too low. The layer's copies are spectators, and whatever the equation names is added to them. Every structure has that same count, which stay whole on the slab but are arranged anew, and its energy is taken against the layer alone, as its own search arranged it, which needn't be the lowest way. What is added can squeeze the spectators into the rest of a small cell, which can cost more than on a wide face at this coverage. Only a metal atom that is added, bare or in a complex, may bond to spectators, and not if one of its ligands is their like. Any other bond to one counts as another species, and so as another step. Whether such a layer would form, or last at a process's temperature, isn't tested here. Each reactant and product is at its lowest found, in a cell of its own with the whole layer. But Ni(CH2CHCH2)(Cp)* was sought by landing the free molecule, so a lower form may lie behind a barrier. A path may pass through such a form, and the values still count from the given one.", "the_layer_alone_in_rev-vdW-DF2": {"copies_by_their_bonds": {"H to 2 Ni": 4, "H to 1 Ni and 1 Si": 4}}, "search": "The learned potential PET-MAD began 32 scans, tried tops in 80 further arrangements of the spectators, and refined the lowest. DFT tried 3 of its lowest paths, and a lower one may exist. Moves between sites, of the spectators too, are taken to be faster than the step.", "known_errors": ["Against 15 barriers of small molecules on Ru, Rh, Ir and NiAl, derived from measurements (three are those of functionals that match molecular beams, one of them RPBE), the mean absolute error was 0.41 eV (46% of the mean size) in rev-vdW-DF2, 0.50 (55%) in r²SCAN+rVV10, 0.35 (39%) in optB88-vdW and 0.16 (18%) in RPBE. On average rev-vdW-DF2 put the 7 from the gas 0.56 eV (77%) too low, the 5 splittings on the surface 0.29 eV (31%) too low and the 3 recombinations 0.28 eV (22%) too high. In rev-vdW-DF2, 29 differences between them of over 0.2 eV (0.87 on average) were 58% off, and 86% had the right sign. So rev-vdW-DF2 missed our pass mark (0.2 eV and 25%, with differences under 50% off and 85% right in sign). RPBE met it. Trends between faces are barely tested. No measured case had a halogen, a precursor or a large ligand, or was on Mo or a silicide.", "In all 26 whole reactions that were checked against tabulated enthalpies (of metal halides, carbonyls and RuO₄), all four methods put the way from the gaseous precursor to the film too far uphill, by a mean 1.6 to 1.9 eV a molecule (47% to 57% of the mean size). Their spread doesn't show this error, and how it's shared among the steps is unknown.", "That check is of clean faces. Among spectators only two values were checked, water's binding among O on Ru and CO's barrier to burning among O on Rh (with 0.44 of a layer, against the measured 0.5), and the mean absolute error was 0.18 eV (20% of the mean size) in rev-vdW-DF2, 0.33 (37%) in r²SCAN+rVV10, 0.18 (21%) in optB88-vdW and 0.27 (30%) in RPBE. These are too few for a pass.", "A lower arrangement may exist. A fragment that is no step's reactant has seldom had such a start.", "Of 161 random states and tops on covered faces, a search twice as long from another seed found one lower by over 0.1 eV for 29 (18%), by 1.12 eV at most, and only a higher one for 25. It found one for 1 of the 2 that had none.", "In 14 random cases with no spin in the narrower cells, VASP's r²SCAN+rVV10 gave the saddles' heights over their two ends within 0.008 eV of this program's on average (1.0% of their mean size), and 0.04 eV at worst."], "outcome": "The top is a saddle that was converged on DFT's forces, with a negative curvature along its mode. DFT relaxations from its two sides gave the structures before and after it. Those could stop at 0.05 eV/Å, so either may be a shelf and no true minimum. It's the highest point of a path of several stages, not all of which DFT followed.", "top_above_the_reactants_eV": {"covered": {"rev-vdW-DF2": 0.5, "r²SCAN+rVV10": 0.5, "optB88-vdW": 0.56, "RPBE": 0.54, "range": "0.06 eV, 11% of their mean size (0.06 eV without RPBE)"}, "clean": {"rev-vdW-DF2": 0.62, "r²SCAN+rVV10": 0.61, "optB88-vdW": 0.66, "RPBE": 0.66}}, "rates": {"about": "By transition-state theory, at kT/h over the highest in free energy of the top and the two sides, with no tunnelling, diffusion or count of equivalent paths. Where two fragments meet, a constant is per site, and is to be multiplied by both coverages. The adsorbate's atoms vibrate harmonically on a rigid slab, with imaginary modes and those under 50 cm⁻¹ raised to that, which understates the entropy of what is loosely bound. They leave out the layer's own vibrations and the entropy of its arrangements. The products apart have no energy here, so no rise to them is counted.", "°C": [200, 300, 400], "forward": {"rev-vdW-DF2_zero_point_change_to_the_top_eV": -0.04, "rev-vdW-DF2_prefactor_over_the_top_at_300_°C_per_s": "4.2e+12", "log10_rate_constant_per_s": {"rev-vdW-DF2": [7.8, 8.6, 9.3], "r²SCAN+rVV10": [7.7, 8.6, 9.2], "optB88-vdW": [7.1, 8.1, 8.8], "RPBE": [7.3, 8.2, 8.9], "range": [0.7, 0.5, 0.5], "range_without_RPBE": [0.7, 0.5, 0.5]}}}, "in_rev-vdW-DF2": {"apart": {"Ni(CH2CHCH2)(Cp)*": "Ni to 4 Ni and 2 Si; C to 2 Ni; C to 1 Ni (×5)", "H*": "H to 1 Ni and 1 Si"}, "along_the_path": {"before": {"eV_against_the_top_on_the_structures_mesh": -0.31, "parting_Ni1–C14_Å": 2.07, "forming_C10–H20_Å": 2.55, "bonded": "Ni to 4 Ni and 2 Si; C to 2 Ni; H to 1 Ni; C to 1 Ni (×4); H to 2 Ni"}, "top": {"eV_against_the_top_on_the_structures_mesh": 0.0, "parting_Ni1–C14_Å": 2.07, "forming_C10–H20_Å": 1.46, "bonded": "Ni to 4 Ni and 2 Si; C to 2 Ni; H to 1 Ni; C to 1 Ni (×5); H to 2 Ni"}, "after": {"eV_against_the_top_on_the_structures_mesh": -0.27, "parting_Ni1–C14_Å": 2.28, "forming_C10–H20_Å": 1.14, "bonded": "Ni to 3 Ni and 2 Si; C to 2 Ni; H to 1 Ni (×2); C to 1 Ni (×3)"}}, "at_the_top": {"bonds_to_the_slab_Å": {"Ni1–Si(s)": [2.34, 2.35], "Ni1–Ni(s)": [2.61, 2.68, 2.69, 2.75], "C2–Ni(s)": [2.04, 2.27], "H3–Ni(s)": [1.83], "C5–Ni(s)": [2.35], "C10–Ni(s)": [2.17], "C12–Ni(s)": [2.08], "C16–Ni(s)": [2.07], "C18–Ni(s)": [2.15], "H20–Ni(s)": [1.66, 1.82]}, "own_bonds_Å": {"C2–C5": 1.44, "Ni1–C7": 2.06, "C5–C7": 1.43, "C10–C12": 1.46, "Ni1–C14": 2.07, "C12–C14": 1.47, "C14–C16": 1.48, "C10–C18": 1.5, "C16–C18": 1.41}, "bader_charge_e": -0.48, "bader_charges_e": {"Ni1": 0.18, "C2": -0.22, "C5": -0.08, "C7": -0.14, "C10": -0.1, "C12": -0.11, "C14": -0.11, "C16": -0.11, "C18": -0.11}, "work_function_eV": {"the_layer_alone": 5.42, "with_it": 3.97}, "wavenumbers_cm-1": "690i 93 96 132 152 162 177 190 204 252 279 288 333 367 380 440 476 561 608 694 713 729 741 755 760 796 853 862 886 894 923 952 955 972 1002 1034 1042 1054 1082 1162 1201 1219 1249 1260 1334 1349 1380 1391 1419 1463 2611 3013 3022 3037 3037 3049 3077 3085 3111 3122", "to_the_nearest_spectators_Å": ["H9–H(l) 2.04", "H9–H(l) 2.18", "H20–H(l) 2.19"], "structure_Å": "Ni1 0.00 0.00 0.68; C2 -0.19 -3.33 1.58; H3 -1.18 -3.75 1.93; H4 0.62 -4.04 1.78; C5 0.03 -1.98 2.02; H6 1.03 -1.75 2.42; C7 -1.01 -1.00 2.16; H8 -0.99 -0.34 3.03; H9 -2.01 -1.35 1.91; C10 1.92 3.15 1.98; H11 2.04 4.04 2.60; C12 0.70 2.37 2.10; H13 -0.20 2.75 2.59; C14 1.05 0.95 2.19; H15 0.63 0.43 3.06; C16 2.52 0.87 2.12; H17 3.08 0.04 2.54; C18 3.05 2.16 1.92; H19 4.07 2.46 2.16; H20 2.00 4.04 0.82; Ni(s) -0.49 -0.53 -1.83; Ni(s) 1.20 1.30 -1.34; Si(s) -0.98 1.70 -0.62; Si(s) 1.71 -0.86 -0.68; Ni(s) -2.54 0.02 -0.38; Ni(s) 0.12 -2.52 -0.27; Ni(s) -1.91 -4.02 0.27; Ni(s) 0.65 3.27 0.22; Ni(s) 3.23 0.94 0.17; Ni(s) 2.35 5.16 -0.56; H(l) -3.56 -0.56 0.84; H(l) -3.06 -2.98 0.91; H(l) 3.13 5.90 0.62"}}, "notes": ["Ni(CH2CHCH2)(Cp)* is bound differently on the clean face (Ni to 3 Ni and 2 Si; C to 2 Ni; C to 1 Ni (×5)), so the two faces' values are of unlike states."], "doubts": ["Some of these results are doubtful; see the notes after them."], "notes_on_the_results": {"doubts": ["Ni(CH2CHCH2)(Cp)* has a ring that lies on the surface, and holds its Ni by only one carbon, so it's well on the way to splitting.", "Ni(CH2CHCH2)(Cp)* on the clean face has a ring that lies on the slab, and holds its Ni by only one carbon, so it's well on the way to splitting.", "Past the top the new bond has formed, but the products are still joined. DFT didn't follow the rest of the way, so the barrier may be too low."]}, "run_times": ["a search for a fragment's layers with the learned potential PET-MAD (97 atoms): 1,831 s on 16 vCPUs (AMD EPYC).", "anneals by molecular dynamics, and relaxations with a learned potential, and not DFT (80 atoms): 147 s on one shared H100.", "relaxations with a learned potential, and not DFT (80 atoms): 1 s on one shared H100.", "rev-vdW-DF2 relaxation of a slab in our DFT code, 5 runs (80 atoms): 53 to 117 s each on 16 vCPUs (AMD EPYC, Intel Xeon).", "rev-vdW-DF2 single point on a slab in our DFT code, with a search for lower electronic states, 3 runs (80 to 100 atoms): 20 to 546 s each on 16 vCPUs (AMD EPYC, Intel Xeon).", "a search for a fragment's poses with the learned potential PET-MAD (91 atoms): 1,487 s on 16 vCPUs (AMD EPYC).", "a search for a step's saddles with the learned potential PET-MAD, 2 runs (92 to 100 atoms): 2,668 to 4,553 s each on 16 vCPUs (AMD EPYC).", "a search for a fragment's poses among spectators with the learned potential PET-MAD (99 atoms): 1,160 s on 16 vCPUs (AMD EPYC).", "rev-vdW-DF2 search for a saddle and its ends in our DFT code, with the learned potential PET-MAD choosing the steps (100 atoms): 3,935 s on 16 vCPUs (AMD EPYC).", "r²SCAN+rVV10 single point on a slab in our DFT code, with a search for lower electronic states, 2 runs (80 to 100 atoms): 158 to 182 s each on 16 vCPUs (AMD EPYC, Intel Xeon).", "optB88-vdW single point on a slab in our DFT code, with a search for lower electronic states, 2 runs (80 to 100 atoms): 33 to 161 s each on 16 vCPUs (AMD EPYC, Intel Xeon).", "RPBE single point on a slab in our DFT code, with a search for lower electronic states, 2 runs (80 to 100 atoms): 46 to 52 s each on 16 vCPUs (AMD EPYC, Intel Xeon).", "rev-vdW-DF2 force constants of an adsorbate by finite differences in our DFT code, 4 runs (100 atoms): 568 to 914 s each on 16 vCPUs (Intel Xeon)."]}